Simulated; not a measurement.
{"step": "Pt(CH2CHCH2)* → Pt* + CH2CHCH2*", "face": "Pt(111)", "about": "Part of a network of reactions for the thermal atomic layer deposition of Pt on itself. The slab was cut from the crystal at rev-vdW-DF2's lattice (a = 3.954 Å), and is 6.8 Å thick, with its lowest 50% of atoms held. In rev-vdW-DF2's tests of this slab with Cl, CO and an adatom, a finer k-mesh than the energies' moved an energy of adsorption by up to 0.02 eV (1.5%), a wider cell (where the site was the same) by 0.03 eV (1.7%), and more held layers by 0.04 eV (2.7%), where the percentages are of those energies' mean size.", "method": "Plane-wave PAW DFT in our DFT code. rev-vdW-DF2 made the structures and vibrations, from starts that learned potentials proposed, and r²SCAN+rVV10, optB88-vdW and RPBE are single points on those structures. optB88-vdW is close kin to rev-vdW-DF2, so their agreement shows little, and RPBE has no dispersion, so it binds large fragments too weakly. A star marks what is adsorbed. Each fragment is alone in its cell on a clean face, where a film that grows is crowded and rough. Energies are electronic, with no zero-point energy unless they say so. The slab is Pt76, with its lowest 38 atoms held, in a cell of 1.29 nm² by 25 Å, with a dipole correction. Its k-mesh is 2×2 shifted for structures and 3×3 shifted for energies, which are extrapolated from a Gaussian smearing of 0.2 eV. Each energy had a search for lower electronic states. rev-vdW-DF2's also tested for a magnet, and the other methods have spin only where it found one. Wavenumbers are with the slab held still, so by the reduced mass the stretch of a bond to one of its atoms is too low, by up to about half where that atom is much the lighter. Reactants and products are each at their lowest found, and apart, from runs that aren't among those timed here. Atoms count as bonded within 1.22 times the sum of their covalent radii plus 0.1 Å, and hollows of different stacking aren't told apart.", "search": "The learned potential PET-MAD began 32 scans, and refined the lowest, which it also tried at 24 other places. Another learned potential climbed from 32 copies of the lowest tops. DFT tried 2 of the lowest paths, and a lower one may exist. Moves between sites and conformers are taken to be faster than the step. One calculator jumped between all these structures, which is the likely cause of any warning on its trajectory's energy.", "known_errors": ["Against 15 barriers of small molecules on Ru, Rh, Ir and NiAl, derived from measurements (three are those of functionals that match molecular beams, one of them RPBE), the mean absolute error was 0.41 eV (46% of the mean size) in rev-vdW-DF2, 0.50 (55%) in r²SCAN+rVV10, 0.35 (39%) in optB88-vdW and 0.16 (18%) in RPBE. On average rev-vdW-DF2 put the 7 from the gas 0.56 eV (77%) too low, the 5 splittings on the surface 0.29 eV (31%) too low and the 3 recombinations 0.28 eV (22%) too high. In rev-vdW-DF2, 29 differences between them of over 0.2 eV (0.87 on average) were 58% off, and 86% had the right sign. So rev-vdW-DF2 missed our pass mark (0.2 eV and 25%, with differences under 50% off and 85% right in sign). RPBE met it. Trends between faces are barely tested. No measured case had a halogen, a precursor or a large ligand, or was on Mo or a silicide.", "In all 26 whole reactions that were checked against tabulated enthalpies (of metal halides, carbonyls and RuO₄), all four methods put the way from the gaseous precursor to the film too far uphill, by a mean 1.6 to 1.9 eV a molecule (47% to 57% of the mean size). Their spread doesn't show this error, and how it's shared among the steps is unknown.", "A random 162 steps were searched again on PET-MAD alone, about three times as hard and from another seed. In rev-vdW-DF2 its top was over 0.1 eV lower (about 14% of a typical barrier) in 24, and that much higher in 11. Only 10 of the lower ones were converged saddles that lead to the products, and those were at most 0.5 eV lower.", "As a test of the program alone, VASP made r²SCAN+rVV10 single points on the same structures for 1099 steps of smaller fragments without spin. Its barriers differed from our DFT code's by a mean 0.004 eV (0.6% of their mean size), and by at most 0.03."], "outcome": "The top is a saddle that was converged on DFT's forces, with a negative curvature along its mode. DFT relaxations from its two sides gave the structures before and after it. Those could stop at 0.05 eV/Å, so either may be a shelf and no true minimum.", "top_above_the_reactants_eV": {"rev-vdW-DF2": 0.72, "r²SCAN+rVV10": 0.65, "optB88-vdW": 0.77, "RPBE": 1.02, "range": "0.37 eV, 47% of their mean size (0.12 eV without RPBE)"}, "reaction_energy_eV": {"rev-vdW-DF2": 0.34, "r²SCAN+rVV10": 0.28, "optB88-vdW": 0.37, "RPBE": 0.58, "range": "0.30 eV, 76% of their mean size (0.09 eV without RPBE)", "signs": "agree"}, "rates": {"about": "By transition-state theory, at kT/h over the highest in free energy of the top and the two sides, with no tunnelling, diffusion or count of equivalent paths. Where two fragments meet, a constant is per site, and is to be multiplied by both coverages. The adsorbate's atoms vibrate harmonically on a rigid slab, with imaginary modes and those under 50 cm⁻¹ raised to that, which understates the entropy of what is loosely bound.", "°C": [200, 300, 400], "forward": {"rev-vdW-DF2_zero_point_change_to_the_top_eV": -0.05, "rev-vdW-DF2_prefactor_over_the_top_at_300_°C_per_s": "2.1e+12", "log10_rate_constant_per_s": {"rev-vdW-DF2": [5.2, 6.5, 7.3], "r²SCAN+rVV10": [5.9, 7.0, 7.8], "optB88-vdW": [4.6, 6.0, 6.9], "RPBE": [2.0, 3.8, 5.1], "range": [3.9, 3.2, 2.7], "range_without_RPBE": [1.3, 1.0, 0.9]}}, "backward": {"rev-vdW-DF2_zero_point_change_to_the_top_eV": -0.04, "rev-vdW-DF2_prefactor_over_the_top_at_300_°C_per_s": "4.6e+12", "log10_rate_constant_per_s": {"rev-vdW-DF2": [9.0, 9.7, 10.1], "r²SCAN+rVV10": [9.0, 9.7, 10.1], "optB88-vdW": [8.8, 9.5, 10.0], "RPBE": [8.4, 9.2, 9.7], "range": [0.6, 0.5, 0.4], "range_without_RPBE": [0.2, 0.2, 0.1]}}}, "in_rev-vdW-DF2": {"apart": {"Pt(CH2CHCH2)*": "Pt to 3 Pt; C to 1 Pt", "Pt*": "Pt to 3 Pt", "CH2CHCH2*": "C to 1 Pt (×3)"}, "along_the_path": {"before": {"eV_against_the_top_on_the_structures_mesh": -0.48, "parting_Pt1–C7_Å": 2.04, "bonded": "Pt to 3 Pt; C to 1 Pt (×2)"}, "top": {"eV_against_the_top_on_the_structures_mesh": 0.0, "parting_Pt1–C7_Å": 2.51, "bonded": "Pt to 3 Pt; C to 1 Pt (×3)"}, "after": {"eV_against_the_top_on_the_structures_mesh": -0.17, "parting_Pt1–C7_Å": 3.41, "bonded": "Pt to 3 Pt; C to 1 Pt (×2)"}}, "at_the_top": {"bonds_to_the_slab_Å": {"Pt1–Pt(s)": [2.56, 2.56, 2.58], "C2–Pt(s)": [2.1], "C5–Pt(s)": [2.23], "C7–Pt(s)": [2.24]}, "own_bonds_Å": {"C2–H3": 1.1, "C2–H4": 1.1, "C2–C5": 1.47, "C5–H6": 1.1, "Pt1–C7": 2.51, "C5–C7": 1.43, "Pt1–H8": 1.89, "C7–H8": 1.15, "C7–H9": 1.09}, "bader_charge_e": 0.07, "bader_charges_e": {"Pt1": -0.02, "C2": -0.04, "H3": 0.04, "H4": 0.05, "C5": -0.03, "H6": 0.07, "C7": -0.1, "H8": 0.02, "H9": 0.09}, "work_function_eV": {"clean": 5.95, "with_it": 5.09}, "d_band_centre_of_the_bonded_atoms_when_clean_eV": -2.18, "largest_move_of_a_slab_atom_Å": 0.27, "wavenumbers_cm-1": "116i 87 95 134 139 167 291 377 425 537 709 755 870 899 962 1022 1097 1150 1222 1320 1376 1411 2350 2963 3011 3044 3092", "structure_Å": "Pt1 0.00 0.00 1.84; C2 -0.04 -3.91 2.20; H3 -0.84 -3.26 2.58; H4 -0.07 -4.91 2.64; C5 1.30 -3.30 2.25; H6 2.15 -3.97 2.45; C7 1.53 -1.90 2.43; H8 0.65 -1.38 2.96; H9 2.50 -1.54 2.77; Pt(s) -0.89 -1.45 -0.07; Pt(s) -1.11 1.51 0.06; Pt(s) 1.66 0.42 -0.07; Pt(s) -0.44 -4.17 0.16; Pt(s) 1.77 -2.41 0.26"}}, "run_times": ["a search for a fragment's poses with the learned potential PET-MAD (85 atoms): 400 s on 16 vCPUs (AMD EPYC).", "a search for a step's saddles with the learned potential PET-MAD (85 atoms): 2,521 s on 16 vCPUs (Intel Xeon).", "rev-vdW-DF2 search for a saddle and its ends in our DFT code, with the learned potential PET-MAD choosing the steps (85 atoms): 2,548 s on 16 vCPUs (Intel Xeon).", "rev-vdW-DF2 relaxation of a slab in our DFT code (76 atoms): 85 s on 16 vCPUs (Intel Xeon).", "rev-vdW-DF2 single point on a slab in our DFT code, with a search for lower electronic states, 3 runs (76 to 85 atoms): 26 to 482 s each on 16 vCPUs (AMD EPYC).", "r²SCAN+rVV10 single point on a slab in our DFT code, with a search for lower electronic states, 2 runs (76 to 85 atoms): 201 to 385 s each on 16 vCPUs (AMD EPYC, Intel Xeon).", "optB88-vdW single point on a slab in our DFT code, with a search for lower electronic states, 2 runs (76 to 85 atoms): 83 to 106 s each on 16 vCPUs (AMD EPYC).", "RPBE single point on a slab in our DFT code, with a search for lower electronic states, 2 runs (76 to 85 atoms): 88 to 150 s each on 16 vCPUs (Intel Xeon).", "searches for saddles and their ends with a learned potential, and not DFT (85 atoms): 18 s on one shared H100.", "rev-vdW-DF2 force constants of an adsorbate by finite differences in our DFT code, 2 runs (85 atoms): 699 to 1,057 s each on 16 vCPUs (Intel Xeon)."]}